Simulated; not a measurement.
{"formula": "Na4Cd3PaO8", "space_group": "R-3m", "property": "relaxed structure and formation energy", "method": {"name": "r²SCAN", "program": "dft", "known_error": "On compounds of Pa to Cm in our tests, with or without rVV10, it missed over 50 measured formation enthalpies by 0.07 to 0.08 eV per atom and 147 volumes by 2.2% on average. Its competing phases and elements may have used any of our builds. Put on one zero, their energies agreed within 0.13 meV per atom in nine of ten, but about one magnetic run in fifty ended in another state."}, "notes": ["A learned potential took the relaxation's first steps, and DFT finished it. No distortion of lower symmetry was looked for, except any that an order of spins or orbitals brings, so the crystal may be unstable against one.", "The values with spin–orbit coupling rest on a further run, with no atom moved and the spins started along c. All the others leave it out. With Pa to Cm we haven't tested the coupling's effect on the formation energy against measurement, and it can differ much between functionals and between programs.", "The hull is built from a list of measured and predicted phases of these elements, in the same method. Most of those were relaxed by a learned potential and then loosely by DFT, which in a few left the potential's cell as it was.", "In our tests the cohesive energies of Th to Cm missed by up to 1 eV per atom.", "The states at the Fermi level are averaged over about 0.1 eV.", "A label such as Na1 counts that element's sites, in the structure's order.", "The formation energy is relative to bcc Na, hcp Cd, tetragonal Pa and O₂ molecules.", "Our list of phases has no other structure of this formula, so none was compared.", "Few compounds of Pa have been made, so a missing competing phase is likelier than usual.", "Protactinium has no stable isotope, so this crystal is radioactive.", "Without a U, r²SCAN can turn an insulating oxide or halide with moments into a metal.", "r²SCAN can give a metal moments that are too large, or that the real one lacks, and can choose the wrong order."], "caution": "Some of these results are doubtful; see the notes after them.", "structure": {"cell": {"a": 6.667, "c": 16.617}, "sites": [["Na", "3a", 0, 0, 0], ["Na", "9e", 0.5, 0, 0], ["Cd", "9d", 0.5, 0, 0.5], ["Pa", "3b", 0, 0, 0.5], ["O", "6c", 0, 0, 0.2361], ["O", "18h", 0.1556, 0.8444, 0.5765]], "relaxed_in": "r²SCAN", "before_relaxation": {"source": "a calculated one from the Alexandria database", "space_group": "R-3m", "cell": {"a": 6.761, "c": 16.869}, "sites": [["Na", "3a", 0, 0, 0], ["Na", "9e", 0.5, 0, 0], ["Cd", "9d", 0.5, 0, 0.5], ["Pa", "3b", 0, 0, 0.5], ["O", "6c", 0, 0, 0.2361], ["O", "18h", 0.1537, 0.8463, 0.5763]]}}, "values": {"formation_energy_eV_per_atom": -1.947, "energy_above_hull_meV_per_atom": 40, "cohesive_energy_eV_per_atom": 4.24, "band_gap_eV": 0.0, "states_at_fermi_level_per_eV_per_atom": 0.23, "unenhanced_sommerfeld_coefficient_mJ_per_K2_per_mol_of_atoms": 0.55, "density_g_per_cm3": 6.14, "volume_Å3_per_atom": 13.32, "magnetic_order": "ferromagnetic", "kind_of_order_is_decided_in_this_method": false, "net_moment_μB_per_formula_unit": 1.0, "formation_energy_with_spin_orbit_eV_per_atom": -1.954, "band_gap_with_spin_orbit_eV": 0.0, "states_at_fermi_level_with_spin_orbit_per_eV_per_atom": 0.3, "dimensions_of_bonding": 3, "is_polar": false, "nearest_neighbours_Å": {"Pa–O": 2.2, "Cd–O": 2.24, "Na–O": 2.39}, "neighbours": {"Na1": "6 O at 2.54 Å [NaO₆ octahedron]", "Na2": "6 O (4 at 2.39 and 2 at 2.51 Å) [NaO₆ octahedron, angles 81 to 99°]", "Cd": "6 O (2 at 2.24 and 4 at 2.36 Å) [CdO₆ octahedron, angles 82 to 98°]", "Pa": "6 O at 2.20 Å [PaO₆ octahedron]", "O1": "3 Cd at 2.24 Å and 3 Na at 2.51 Å", "O2": "1 Pa at 2.20 Å, 2 Cd at 2.36 Å and 3 Na (2 at 2.39 and 1 at 2.54 Å)"}, "shortest_distances_of_other_pairs_Å": {"Na–Na": 3.33, "Cd–Cd": 3.33, "Cd–Pa": 3.33, "Na–Cd": 3.37, "Na–Pa": 3.37}, "lowest_mixture_of_other_formulas": [{"formula": "CdO", "space_group": "Fm-3m", "share_of_atoms": 0.375, "formation_energy_eV_per_atom": -1.257, "structure_is_from": "the Materials Project"}, {"formula": "Na3PaO4", "space_group": "Fmmm", "share_of_atoms": 0.333, "formation_energy_eV_per_atom": -2.733, "structure_is_by_analogy": true}, {"formula": "Na5PaO5", "space_group": "C2/m", "share_of_atoms": 0.229, "formation_energy_eV_per_atom": -2.406, "structure_is_from": "Alexandria"}, {"formula": "NaO2", "space_group": "Pnnm", "share_of_atoms": 0.062, "formation_energy_eV_per_atom": -0.856, "structure_is_from": "the Materials Project"}], "energy_above_that_mixture_meV_per_atom": 40}, "notes_on_the_results": {"notes": ["Through its 6 O, Na1 shares edges with 6 Na and 6 Cd, and corners with 6 Pa. Through its 6 O, Na2 shares edges with 6 Na, 4 Cd and 2 Pa, and corners with 6 Cd. Through its 6 O, Cd shares edges with 6 Na, 4 Cd and 2 Pa, and corners with 6 Na. Through its 6 O, Pa shares edges with 6 Na and 6 Cd, and corners with 6 Na.", "The magnetic order is undecided, since the lowest states are too close to rank with confidence.", "Its Fermi level lies about 0.2 eV below a gap of about 2.7 eV, with 1 hole between them for every 16 atoms."]}, "run_times": {"relaxation_and_ground_state": ["The learned potential PET-MAD, first guess at the structure, which DFT may not use (16 atoms): 10 s on 4 vCPUs (Intel Xeon).", "r²SCAN single point, 5 runs (16 atoms): from 14 s (50 k-points, spin-polarised) to 40 s (5×5×5 k-mesh, spin-polarised, light settings) on 4 vCPUs (Intel Xeon), summing to 1.9 min.", "r²SCAN single point, 8 runs (spin-polarised): from 11 s (32 atoms, 64 k-points, light settings) to 67 s (32 atoms, 512 k-points) on 16 vCPUs, summing to 4.4 min.", "r²SCAN relaxation (16 atoms, 6×6×6 k-mesh, spin-polarised, 6 steps): 32 s on 16 vCPUs (Intel Xeon).", "r²SCAN single point with band energies, 2 runs (16 atoms, 1,024 k-points, spin-polarised): 50 s (bands at 22 k-points) and 54 s (bands at 111 k-points) on 16 vCPUs (Intel Xeon).", "r²SCAN single point with density of states (16 atoms, 108 k-points, 864-point k-mesh for the density of states, spin-polarised): 14 s on 16 vCPUs (Intel Xeon).", "r²SCAN+SOC single point with density of states (16 atoms, 108 k-points, 864-point k-mesh for the density of states): 66 s on 16 vCPUs (Intel Xeon).", "Together these used 2.3 vCPU-hours."]}}